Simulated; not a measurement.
{"formula": "NaRhO2", "space_group": "R-3m", "property": "point defect", "of": {"defect": "Na vacancy"}, "method": {"name": "r²SCAN supercell at one k-point, searched from several starting structures in PBEsol, corrected for its size, and set against HSE06's band edges", "program": "VASP 6.6.1, with our DFT code for the band edges and the permittivity, and pydefect 0.10.1 for the correction"}, "notes": ["Charges from +1 to −1 were calculated, in a supercell of 80 atoms whose images lie 10.3 Å apart. There, at one mean-value k-point, away from Γ, VASP relaxed six defect structures with PBEsol, and then, with r²SCAN, the best at each charge that the defect held. A relaxation stops, often at its first step in the second functional, once it is predicted to gain under 4 meV more in the first or 8 meV in the second, and that gain is counted. One that runs out of steps may have up to 50 meV left. The size correction (after Kumagai and Oba) uses a static permittivity of 6.0 to 11.0 by axis.", "In such a compound of Rh, HSE06's gap may be too wide as well as too narrow, and the levels' depths err with it. The edges' error also passes into the formation energies of charged states, and of those with a shallow or localised carrier.", "The remaining notes are on the crystal's structure and ground state.", "In our tests on compounds of Rh, Ir, Pd, Pt or Au with oxygen or a halogen, the gap in r²SCAN was typically 30 to 50% narrower than HSE06's, which may itself be too wide."], "caution": "Some of these results are doubtful; see the notes after them.", "structure": {"cell": {"a": 3.116, "c": 15.318}, "sites": [["Na", "3a", 0, 0, 0], ["Rh", "3b", 0, 0, 0.5], ["O", "6c", 0, 0, 0.2337]], "relaxed_in": "r²SCAN", "starting_structure": "a measured one from the Crystallography Open Database"}, "values": {"host_band_gap_eV": 3.22, "stable_charges": [0, -1], "further_charges_may_be_stable": true, "transition_levels": [{"charges": "0/-1", "above_valence_band_eV": null, "below_conduction_band_eV": null}], "formation_energy_with_fermi_level_at_valence_band_top_eV": {"0": null, "-1": 1.52}, "formation_energy_with_fermi_level_in_mid_gap_eV": -0.08, "growth_for_these_energies": {"favours_the_defect": "most", "chemical_potentials_from_elements_at_0_K_eV": {"Na": -2.35}, "in_equilibrium_with": ["solid NaRh₂O₄ from the Materials Project"]}, "opposite_growth": {"chemical_potentials_from_elements_at_0_K_eV": {"Na": -0.91}, "in_equilibrium_with": ["elemental Rh", "solid Na₂O from the Materials Project"], "adds_to_formation_energy_eV": 1.44}}, "ground_state": {"method": "r²SCAN", "program": "our DFT code", "energy_above_hull_meV_per_atom": 0, "magnetic_order": "none"}, "notes_on_the_results": {"notes": ["Aligned by the mean electrostatic potential, HSE06's valence-band top lies 1.01 eV below r²SCAN's, and its conduction-band bottom 0.52 eV above r²SCAN's, whose gap is 1.69 eV with the supercell's settings. Unless it is said below, a deep level stays put while those edges move, so its depth changes by that edge's shift.", "The level (0/−1) isn't settled: at a charge of 0, the search for a trapped hole found only one that has at most a quarter of its orbital on any one atom, and whose depth this method can't give. Such a carrier can still be a small polaron that one atom shares with its neighbours. By r²SCAN or r²SCAN+rVV10, with the self-interaction taken out, most that we examined had over two thirds of their orbital on seven atoms. It isn't known whether the defect can turn positive.", "At a charge of −1, its 6 nearest O (at first 2.36 Å away) move about 0.05 Å outwards.", "These further numbers aren't settled. A state at a charge of 0 isn't counted, since a carrier might trap itself more deeply. If it is counted, then by r²SCAN's own states, at 0 and −1, (0/−1) lies 0.20 eV above the valence-band top. A carrier in a wide orbital is counted from its band edge there, and moves with it from r²SCAN to HSE06. The energy of a hole in a wide orbital depends on the cell. At its one k-point, the perfect crystal's highest filled level lies 0.05 eV below the valence-band top. At a charge of 0 the search for a trapped hole found one that is bound by 0.61 eV, but only 17% of it lies on its leading atom. The distortion that traps the hole costs 0.20 eV, so that its light would peak at 2.41 eV.", "These numbers aren't settled, and are only for information. With the Fermi level at the valence-band top, the formation energy came out at 1.27 eV or less at a charge of 0. A bound isn't a run's energy, but that of the next charge with a weakly bound carrier added.", "O₂ is taken as no richer than at 1000 K and 1 bar, and all else is at 0 K. With the Fermi level less than 1.69 eV below the conduction-band bottom its energy is below zero, so it would form until it had pushed the Fermi level back."], "on_the_method": {"known_error": "This sort of defect wasn't checked systematically, but donors' levels deeper than 0.1 eV were 0.4 eV from measured ones on average, and anion vacancies' 0.6 eV; formation energies were 0.5 eV off for Schottky and Frenkel pairs, nearly all in halides, and a like calculation of neutral oxygen vacancies was 0.8 eV off."}}, "run_times": {"this_property": ["Our DFT code, r²SCAN single point (4 atoms, 256 k-points): 4 s on 4 vCPUs (Intel Xeon).", "Our DFT code, HSE06 single point with band energies (4 atoms, 256 k-points, bands at 3 k-points): 19 s on 16 vCPUs (Intel Xeon).", "Our DFT code, r²SCAN single point with band energies (4 atoms, 500 k-points, bands at 4 k-points): 5 s on 4 vCPUs (Intel Xeon).", "Our DFT code, r²SCAN DFPT Γ-point phonons, permittivity and Born charges with their ground state (4 atoms, 432 k-points, further k-points of its own for the field's response): 22 s on 4 vCPUs (AMD EPYC).", "pydefect, finite-size charge corrections, 9 runs: 2 to 4 s each on 4 vCPUs (AMD EPYC), summing to 27 s.", "Its runs, timed or not, include those on the perfect crystal, and any on an element, but not those behind its hull of competing phases."]}}